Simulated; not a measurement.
{"formula": "CsCrF6", "space_group": "R-3m", "property": "refractive index and optical absorption", "method": {"name": "r²SCAN+U by independent particles, moved to HSE06's gap, without excitons, local fields, phonons or spin–orbit coupling", "program": "dft", "known_error": "We have no test on magnets, and in our tests on 54 other crystals with direct gaps over 1.2 eV, it missed the refractive index measured below the gap by 3% on average."}, "notes": ["The onsets share the error of HSE06's gap. In our tests on 44 magnetic insulators of 3d metals, HSE06 missed the measured gap, mostly an edge of absorption, by 0.7 eV on average, and was usually too wide.", "Coordinates of k are in the reciprocal axes of the conventional cell.", "The remaining notes are on the crystal's structure and ground state.", "In our tests on five chlorides and bromides, the gap in r²SCAN with a U was up to 1.5 eV too narrow. We have tested no fluoride, whose gap may be several eV too narrow.", "r²SCAN+U can choose the wrong magnetic order, or give one to a crystal that really has none."], "caution": "Some of these results are doubtful; see the notes after them.", "values": {"refractive_index_at_long_wavelengths": 1.63, "electronic_permittivity": 2.65, "refractive_index_at_589_nm": 1.67, "refractive_index_at_589_nm_by_polarisation": {"across c": 1.66, "along c": 1.68}, "birefringence_at_long_wavelengths": 0.008, "birefringence_at_589_nm": 0.011, "abbe_number": 21, "onset_of_direct_absorption_at_1_per_μm_eV": 4.31, "onset_above_band_gap_eV": 1.45, "onset_of_direct_absorption_at_10_per_μm_eV": 4.73, "direct_absorption_at_589_nm_per_μm": 0, "efficiency_of_an_ideal_solar_cell_0.5_μm_thick_by_direct_absorption_percent": 1.2}, "structure": {"cell": {"a": 7.866, "c": 7.85}, "sites": [["Cs", "3a", 0, 0, 0], ["Cr", "3b", 0, 0, 0.5], ["F", "18h", 0.1063, 0.8937, 0.6296]], "relaxed_in": "r²SCAN+U (U = 1 eV on Cr)", "starting_structure": "a calculated one, made by putting other elements into a structure from the Materials Project or the Crystallography Open Database and relaxing it with the learned potential PET-OMat"}, "ground_state": {"method": "r²SCAN+U", "program": "dft", "energy_above_hull_meV_per_atom": 0, "magnetic_order": "ferromagnetic", "kind_of_order_is_decided_in_this_method": false}, "notes_on_the_results": {"notes": ["Every transition is moved up by 1.97 eV, which makes the least direct gap 2.87 eV, as in HSE06. That is also its band gap, to within 0.02 eV.", "The transition across r²SCAN+U's least direct gap, at the zone-boundary point k = (0.5, 0, 0.5), is forbidden or nearly so: its Kane energy 2|p|²/m is under 0.01 eV. No transition at that point up to 3.0 eV higher has a mean Kane energy of 1 eV.", "Direct absorption that is under 1 per μm, but can still matter in a thick piece, begins at the least direct gap of 2.87 eV.", "Some polarisation reaches 1 per μm at 2.95 eV, but from 2.97 to 4.26 eV none does, and only at 4.37 eV do they all. By axis, it is first reached at 4.27 eV across c and 2.95 eV along c. In between, the strongest absorption falls back to 0.00 per μm, at 3.30 eV.", "Up to 10 eV, the mean ε₂, smoothed by 0.1 eV, has 6 peaks, of which the lowest in energy and the most prominent are 4.1 at 5.1 eV, 3.5 at 5.9 eV, 2.4 at 7.2 eV and 4.0 at 9.6 eV.", "Sunlight (AM1.5G) offers 2.7 mA/cm² above the band gap of 2.86 eV, of which a film 500 nm thick on a mirror, with no reflection at its front, absorbs 0.5. With only the radiative loss of a perfect absorber with that gap, a film's efficiency would be 1.2%. That is as uncertain as the absorption near the edge.", "The shift exceeds the gap that it corrects, so the strength of the absorption near the edge is uncertain. Where that absorption is strong, the index is uncertain too, even at long wavelengths. In a magnet one shift for all transitions is crude, and those within an ion's own shell, which colour many such crystals, are missing.", "A weaker band lies below the main absorption, and the onset at 1 per μm may be either's.", "The remaining notes are on the crystal's structure and ground state.", "The magnetic order is undecided, since the lowest states are too close to rank with confidence."]}, "run_times": {"this_property": ["HSE06 single point with band energies (8 atoms, 54 k-points, bands at 2 k-points, spin-polarised): 12 s on 16 vCPUs (AMD EPYC).", "r²SCAN+U single point with independent-particle optics (8 atoms, 432 k-points, 67 bands, k·p interpolation between the k-points, spin-polarised): 39 s on 4 vCPUs (AMD EPYC).", "r²SCAN+U single point with independent-particle optics (8 atoms, 432 k-points, 1 k-point for the optics, 17 empty bands, spin-polarised): 25 s on 4 vCPUs (AMD EPYC).", "Together these used 7.5 vCPU-minutes."]}}